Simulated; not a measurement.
{"formula": "Sr2CaLa", "space_group": "P4mm", "property": "Bader charges", "method": {"name": "r²SCAN, with Bader's analysis of the density", "program": "our DFT code", "known_error": "In our tests on over 100 crystals, our DFT code's and VASP's mean charges of an element differed by 0.01 e in the median, and by about 0.3 e at most, in perchlorates, where our DFT code's match a calculation with all the electrons."}, "notes": ["Sites are numbered by element in the order of the structure's list, and are given only where an element's atoms differ by 0.05 e or more.", "A Bader charge is not an oxidation state: in a salt it's usually smaller, and in an alloy it also counts how the atoms share the space.", "Our own script averages the atoms' charges, and gives any maximum of the density on a bond between two like atoms of a non-metal or metalloid to those atoms.", "Electrons between the atoms, as in an electride, count as an atom's unless the density has a maximum there.", "The remaining notes are on the crystal's structure and ground state.", "r²SCAN can give a metal moments that are too large, or that the real one lacks, and can choose the wrong order."], "structure": {"cell": {"a": 3.994, "c": 12.139}, "sites": [["Sr", "1a", 0, 0, 0], ["Sr", "1b", 0.5, 0.5, 0.2769], ["Ca", "1a", 0, 0, 0.5312], ["La", "1b", 0.5, 0.5, 0.7425]], "relaxed_in": "r²SCAN", "starting_structure": "a calculated one from the Alexandria database"}, "values": {"mean_charges_e": {"Sr": 0.43, "Ca": 0.32, "La": -1.18}, "charges_of_unlike_sites_e": {"Sr1": 0.6, "Sr2": 0.26}, "mean_basin_volumes_Å3": {"Sr": 43.2, "Ca": 37.6, "La": 69.5}}, "ground_state": {"method": "r²SCAN", "program": "our DFT code", "energy_above_hull_meV_per_atom": 80, "magnetic_order": "antiferromagnetic"}, "run_times": {"this_property": ["Our DFT code, r²SCAN single point with Bader charges (8 atoms, 512 k-points, spin-polarised): 2.6 min on 16 vCPUs (Intel Xeon)."]}}